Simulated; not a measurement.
{"formula": "TlDySe2", "space_group": "R-3m", "property": "point defect", "of": {"defect": "Tl vacancy"}, "method": {"name": "HSE06 supercell at one k-point, with the atoms held where r²SCAN+rVV10 left them after a search in PBEsol, and corrected for its size", "program": "VASP 6.6.1, with our DFT code for the band gap and the permittivities, and pydefect 0.10.1 for the correction"}, "notes": ["Charges from +1 to −1 were calculated, in a supercell of 48 atoms whose images lie 11.5 Å apart. There, at one mean-value k-point, away from Γ, VASP relaxed eight defect structures with PBEsol, and then, with r²SCAN+rVV10, the best at each charge that the defect held. A relaxation stops, often at its first step in the second functional, once it is predicted to gain under 4 meV more in the first or 8 meV in the second, and that gain is counted. One that runs out of steps may have up to 50 meV left. The size correction (after Kumagai and Oba) uses a static permittivity of 19 to 25 by axis.", "A shallow level's depth isn't the hybrid's own, since the model takes its mass and permittivity from the study in r²SCAN.", "The remaining notes are on the crystal's structure and ground state.", "Dy is calculated as trivalent, with its 4f electrons held in the core, so their moment and levels are left out. Its PAW file is pslibrary's, regenerated with an added f projector that was set by agreement with VASP.", "The gap in r²SCAN+rVV10 is typically 20 to 30% too narrow, by our tests.", "The ground state's values with spin–orbit coupling are our DFT code's without it, plus the changes that VASP finds in r²SCAN, since our DFT code can't add it with our PAW files that hold 4f electrons in the core."], "caution": "Some of these results are doubtful; see the notes after them.", "structure": {"cell": {"a": 4.127, "c": 23.085}, "sites": [["Tl", "3a", 0, 0, 0], ["Dy", "3b", 0, 0, 0.5], ["Se", "6c", 0, 0, 0.2353]], "relaxed_in": "r²SCAN+rVV10", "starting_structure": "a calculated one from the Materials Project"}, "values": {"host_band_gap_eV": 1.7, "stable_charges": [0, -1], "transition_levels": [{"charges": "0/-1", "above_valence_band_eV": 0.0, "below_conduction_band_eV": 1.7, "kind": "shallow acceptor"}]}, "ground_state": {"method": "r²SCAN+rVV10", "program": "our DFT code", "energy_above_hull_meV_per_atom": 0, "magnetic_order_without_4f_moments": "none"}, "notes_on_the_results": {"notes": ["VASP then ran HSE06 on two of the defect's structures and on the perfect cell, with the atoms held. Those are the states that were stable in r²SCAN or might become so, and the hybrid hasn't tested any other charge. The valence-band top is the perfect cell's highest level, moved by r²SCAN's step from its k-point to the true top, and the gap of 1.7 eV is HSE06's by our DFT code. These values leave out spin–orbit coupling, which narrows the ground state's gap by 0.09 eV. The 4f electrons of Dy are held in the core, so any band edge, level or trapping that they would bring is left out.", "As the Fermi level rises through the gap, the defect's charge goes from 0 to −1. (0/−1) is shallow: no deeper state of its hole was found, and a hydrogen-like model with a calculated band mass of 0.27 free-electron masses binds it by under 0.01 eV. No positive state was found to be stable in the gap.", "Counting from the valence-band top, the study from r²SCAN+rVV10's energies, in the same gap, has (0/−1) shallow, under 0.01 eV from the valence-band top by a hydrogen-like model.", "At a charge of −1, its 6 nearest Se (at first 3.29 Å away) move about 0.05 Å outwards.", "In HSE06 some of the charge is in a band at a charge of 0, so that state is left out.", "These further numbers aren't settled. A state at a charge of 0 isn't counted, since some of the charge is in a band. If it is counted, then by HSE06's own states, at 0 and −1, (0/−1) lies 0.49 eV inside the valence band. The energy of so spread a hole depends on the cell. At its one k-point, the perfect crystal's highest filled level lies 0.64 eV below the valence-band top, and the hole gains up to 0.10 eV by exchange with itself."], "on_the_method": {"known_error": "This sort of defect wasn't checked systematically, but donors' levels deeper than 0.1 eV were 0.3 eV from measured ones on average, and anion vacancies' 0.5 eV."}}, "run_times": {"this_property": ["Our DFT code, r²SCAN single point, 2 runs (4 atoms): 5 s (100 k-points) and 6 s (392 k-points) on 4 vCPUs (AMD EPYC).", "Our DFT code, r²SCAN single point with band energies, 4 runs (4 atoms): from 5 s (100 k-points, bands at 26 k-points) to 7 s (196 k-points, bands at 4 k-points) on 4 vCPUs, summing to 23 s.", "Our DFT code, HSE06 single point with band energies (4 atoms, 196 k-points, bands at 3 k-points): 51 s on 16 vCPUs (Intel Xeon).", "Our DFT code, r²SCAN DFPT Γ-point phonons, permittivity and Born charges with their ground state (4 atoms, 196 k-points, 256-point k-mesh for the field's response in a reduced basis, 2,376-point k-mesh for the sum of the electric susceptibility): 2.6 min on 16 vCPUs (Intel Xeon).", "pydefect, finite-size charge corrections, 9 runs: 2 to 3 s each on 4 vCPUs, summing to 21 s.", "Its runs, timed or not, include those on the perfect crystal, and the semilocal search for the defect's structures."]}}